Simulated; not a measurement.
{"formula": "Ta2AlC", "space_group": "P6_3/mmc", "property": "barrier to an atom's migration", "of": {"atom": "Al", "mechanism": "vacancy", "path": "the easiest"}, "method": {"name": "r²SCAN in a supercell, on paths from nudged elastic bands in the learned potential PET-MAD", "program": "The DFT code, with UPET 0.3.1 and ASE 3.30 for the paths", "known_error": "For vacancies in eight pure metals in our tests, plain r²SCAN missed measured barriers by 0.12 eV on average."}, "notes": ["The barrier is the least energy, above the lowest form of one isolated vacancy, at which the hops that were found join into an endless path. The energy to make the vacancy, its binding to other defects, and zero-point motion are left out.", "The supercell has 72 atoms and repeats every 9.2 Å, with the crystal's lattice held. The vacancy is neutral, since the crystal is a metal.", "The potential's own figures and the size corrections come from structures that the learned potential PET-MAD relaxed and DFT didn't. The potential was trained on r²SCAN.", "Only hops between Al's own sites were tried, though in an alloy a path through another element's may be lower.", "Each energy has its own size correction, for the strain between the defect and its periodic copies, which the potential finds in a cell of 288 atoms.", "The search follows a limited number of forms and hops, and can miss a lower path.", "Fixed settings of the search for hops, unless a run says otherwise: BFGS relaxes the defect's forms to 0.015 eV/Å or for 150 steps, whichever comes first. Each hop is first relaxed halfway along, in up to 5 of the roomiest ways past the atoms in between. Only hops that may bear on a barrier, and a few more, get a band, by one of those ways. Another way gets one only if its middle lies below that band's top, so a lower way can be missed. A band starts with 5 to 9 images between its ends, and has springs of 1 eV/Å² and the improved tangent. FIRE moves it to 0.3 eV/Å or for 25 steps, and then, with its top image climbing and looser limits for the others, to 0.04 eV/Å or for 80 steps. A band that passes a resting place is split there. A top image that hasn't settled is then moved on its own, by BFGS. A hop is given up if its ends relax to other places, if over 0.12 eV/Å is left on its top image, or if an atom jumps over 2.2 Å between images. In a larger cell BFGS relaxes each form and saddle to 0.01 eV/Å or for 110 steps, with a saddle kept from moving along its band. Any band still running 120 minutes into the search is stopped, and so is any relaxation at 180 minutes.", "Fixed settings of DFT's correction of a hop: it takes up to 10 quasi-Newton steps, which start from the potential's force constants and move no atom over 0.2 Å. They end once the next is predicted to change the energy by under 0.02 eV, or 0.06 after the last that is allowed, and that change is added. A saddle whose first forces reach 0.15 eV/Å (rms) is also tested by a step off it, if any step is left.", "The values leave out spin–orbit coupling."], "values": {"barrier_eV": 0.64, "path_crosses_the_crystal": "in the ab plane", "hops_calculated_in_DFT": [{"between": "two Al sites", "length_Å": 3.07, "direction": "along a", "saddle_above_the_lowest_form_eV": 0.64}], "neighbours_of_the_moving_atom": {"at_the_limiting_saddle": "6 Ta at 2.65 to 3.01 Å, 2 C at 3.55 Å and 2 Al at 2.56 to 2.87 Å", "nearest_other_atom_there": "Al at 3.83 Å", "nearest_Ta_there_had_they_not_moved": "2.54 to 3.06 Å", "nearest_Ta_when_it_is_on_its_lattice_site": "6 at 2.85 Å"}, "size_correction_in_the_barrier_eV": -0.05, "by_the_learned_potential_alone": {"barrier_eV": 0.83, "energies_along_the_limiting_hop_without_size_correction_eV": [0.0, 0.3, 0.68, 0.88, 0.68, 0.3, 0.0], "limiting_hop_bows_by_Å": 0.4}}, "structure": {"cell": {"a": 3.075, "c": 13.932}, "sites": [["Ta", "4f", "1/3", "2/3", 0.5904], ["Al", "2c", "1/3", "2/3", 0.25], ["C", "2a", 0, 0, 0]], "relaxed_in": "r²SCAN", "starting_structure": "a calculated one from the Materials Project"}, "ground_state": {"method": "r²SCAN", "program": "dft", "energy_above_hull_meV_per_atom": 5, "magnetic_order": "none"}, "notes_on_the_results": {"notes": ["On the potential's vacancy and saddle, r²SCAN found forces of 0.18 eV/Å (rms). Relaxing them in r²SCAN moved atoms by up to 0.09 Å. That took 1 step for the vacancy and 1 step for the saddle.", "No barrier is given for all three directions, since Al's sites don't join up in all three directions by hops of up to 6.3 Å, the longest that the search follows.", "In the supercell the potential has 0.88 eV for the saddle that limits its own easiest path, and on the same structures, with no atom moved, a second potential, PET-OMat, has 0.81 eV."]}, "run_times": {"this_property": ["The learned potential PET-MAD, relaxations and nudged elastic bands for a vacancy's hops, then single points of the smaller cell in PET-OMat (71 atoms, at least 1 path, minima and saddles relaxed again with 287 atoms): 52 s on 16 vCPUs (AMD EPYC).", "The learned potential PET-MAD, finite-difference Hessian to precondition DFT's steps, 2 runs (71 atoms): 45 to 48 s each on 4 vCPUs (AMD EPYC).", "r²SCAN single point, 5 runs (71 atoms, 75 k-points): 41 s to 2.9 min each on 16 vCPUs (AMD EPYC), summing to 7.3 min.", "Together these used 2.3 vCPU-hours."]}}